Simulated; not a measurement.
{"formula": "MnNiAs", "space_group": "P-62m", "property": "plasma frequency and Fermi velocity", "method": {"name": "r²SCAN", "program": "The DFT code and BoltzTraP2 26.3.1", "known_error": "In our tests on 28 metals, its plasma frequencies missed the measured ones by 13% in the median and were mostly too high, most of all in the magnets Fe and FeSn, at 1.7 and 2.6 times the measured."}, "notes": ["BoltzTraP2 interpolated the bands from 378 irreducible k-points. The sums over the Fermi surface are at 300 K, without spin–orbit coupling. The plasma frequency is Drude's, unscreened. All electrons are taken to have one mean free path λ, which isn't calculated. Correlations that make electrons heavier are left out.", "These are the figures of the magnetic order that is given, and can change much with that order.", "The remaining notes are on the crystal's structure and ground state.", "A real form can lie above another if it is made at high pressure or temperature. DFT can also misrank two forms, as r²SCAN puts rutile above anatase, and hcp Co above bcc.", "r²SCAN can give a metal moments that are too large, or that the real one lacks, and can choose the wrong order.", "r²SCAN's large moments on Mn made several metals' volumes over 5% too large in our tests."], "caution": "The crystal's structure or ground state is in some doubt; see the notes after the results.", "values": {"plasma_frequency_eV": 2.57, "rms_fermi_velocity_1e5_m_per_s": 3.1, "resistivity_times_mean_free_path_1e-16_ohm_m2": 24.5, "lowest_plasma_frequency_eV": 1.84, "highest_plasma_frequency_eV": 3.61, "resistivity_times_mean_free_path_along_best_axis_1e-16_ohm_m2": 13.4, "resistivity_times_mean_free_path_along_worst_axis_1e-16_ohm_m2": 41.9}, "structure": {"cell": {"a": 6.155, "c": 3.751}, "sites": [["Mn", "3f", 0.414, 0, 0], ["Ni", "3g", 0.7525, 0, 0.5], ["As", "1a", 0, 0, 0], ["As", "2d", "1/3", "2/3", 0.5]], "relaxed_in": "r²SCAN", "starting_structure": "a calculated one from the Materials Project"}, "ground_state": {"method": "r²SCAN", "program": "dft", "energy_above_hull_meV_per_atom": 18, "magnetic_order": "antiferromagnetic"}, "notes_on_the_results": {"notes": ["The plasma frequency is 1.84 eV in the ab plane and 3.61 along c, with a root mean square of 2.57.", "The resistivity times λ is 41.9 × 10⁻¹⁶ Ω m² in the ab plane and 13.4 along c, with a harmonic mean of 24.5.", "The remaining notes are on the crystal's structure and ground state.", "The crystal lies 18 meV per atom above another structure of this formula, one built by analogy with a form of MnNiSb, in space group F-43m.", "A non-collinear magnetic order, of which none was calculated, is likely to be lower.", "In its magnetic order, a distortion shifts atoms by up to 0.01 Å, which is averaged out in the structure that is given."]}, "run_times": {"this_property": ["r²SCAN single point with band energies, 5 runs (18 atoms, 352 k-points, spin-polarised): from 84 s (bands at 70 k-points) to 2.7 min (bands at 320 k-points) on 16 vCPUs (AMD EPYC), summing to 11 min.", "BoltzTraP2, band interpolation and Boltzmann transport, 3 runs (18 atoms, 18 bands): from 5 s (70 irreducible k-points) to 6 s (378 irreducible k-points) on 4 vCPUs (AMD EPYC), summing to 17 s.", "Together these used 2.9 vCPU-hours."]}}